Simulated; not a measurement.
{"fragment": "RhCl(CO)2", "formula": "RhC2O2Cl", "covered_by": "N(CH3)2*, 6 in the cell, or 3.8 a nm²", "face": "MnP-type RhSi(011)", "about": "Part of a network of reactions for the thermal atomic layer deposition of RhSi on itself. The slab was cut from the crystal at rev-vdW-DF2's lattice (a = 5.570, b = 3.107, c = 6.393 Å), and is 7.0 Å thick, with its lowest 50% of atoms held and Si outermost. In rev-vdW-DF2 it had the lowest surface energy of 38 endings of 9 low-index faces that aren't polar, each in its smallest cell, at chemical potentials midway between those of the film's equilibria with its two neighbouring solids. In rev-vdW-DF2's tests of this slab with Cl, CO and an adatom, a finer k-mesh than the energies' moved an energy of adsorption by up to 0.02 eV (1.2%), and more held layers by 0.05 eV (3.8%), where the percentages are of those energies' mean size. The film is taken to be this form of the crystal, though it may grow in another, or be amorphous.", "method": "Plane-wave PAW DFT in our DFT code. rev-vdW-DF2 made the structures and vibrations, from starts that learned potentials proposed, and r²SCAN+rVV10, optB88-vdW and RPBE are single points on those structures. optB88-vdW is close kin to rev-vdW-DF2, so their agreement shows little. RPBE has no dispersion, so it binds large fragments too weakly, to the slab and to each other. A star marks what is adsorbed. Energies are electronic, with no zero-point energy unless they say so. PET-MAD ran with D3 dispersion. The slab is Rh48Si48, with its lowest 48 atoms held, in a cell of 1.58 nm² by 25 Å, with a dipole correction. Its k-mesh is 2×2 shifted for structures and 2×2 shifted for energies, which are extrapolated from a Gaussian smearing of 0.2 eV. Each energy had a search for lower electronic states. rev-vdW-DF2's also tested for a magnet, and the other methods have spin only where it found one. In a bond or a structure the slab's atoms are marked (s) and the layer's (l), and z is from the slab's highest atom under the layer alone. Atoms count as bonded within 1.22 times the sum of their covalent radii plus 0.1 Å, and hollows of different stacking aren't told apart. Wavenumbers are with the slab held still, so by the reduced mass the stretch of a bond to one of its atoms is too low, by up to about half where that atom is much the lighter. The layer is held still too, so the stretch of a heavy atom's bond to one of its light atoms can be several times too low. The layer's copies are spectators, and whatever the equation names is added to them. Every structure has that same count, which stay whole on the slab but are arranged anew, and its energy is taken against the layer alone, as its own search arranged it, which needn't be the lowest way. What is added can squeeze the spectators into the rest of a small cell, which can cost more than on a wide face at this coverage. Only a metal atom that is added, bare or in a complex, may bond to spectators, and not if one of its ligands is their like. Any other bond to one counts as another species, and so as another step. Whether such a layer would form, or last at a process's temperature, isn't tested here.", "the_layer_alone_in_rev-vdW-DF2": {"copies_by_their_bonds": {"N to 1 Si": 6}}, "known_errors": ["Against 9 binding energies of H, O and small molecules on Ru, Rh and Ir, derived from measurements, the mean absolute error was 0.33 eV (29% of the mean size) in rev-vdW-DF2, 0.49 (43%) in r²SCAN+rVV10, 0.33 (29%) in optB88-vdW and 0.29 (25%) in RPBE. In rev-vdW-DF2, all of them were too strong. RPBE's error is mostly that of NH₃ and two alkanes, which it binds too weakly or not at all. In rev-vdW-DF2, 7 differences between them of over 0.2 eV (0.61 on average) were 25% off, and 100% had the right sign. So rev-vdW-DF2 missed our pass mark (0.2 eV and 25%, with differences under 50% off and 85% right in sign). Trends between faces are barely tested. No measured case had a halogen, a precursor or a large ligand, or was on Mo or a compound.", "In all 26 whole reactions that were checked against tabulated enthalpies (of metal halides, carbonyls and RuO₄), all four methods put the way from the gaseous precursor to the film too far uphill, by a mean 1.6 to 1.9 eV a molecule (47% to 57% of the mean size). Their spread doesn't show this error, and how it's shared among the steps is unknown.", "That check is of clean faces. Among spectators only two values were checked, water's binding among O on Ru and CO's barrier to burning among O on Rh (with 0.44 of a layer, against the measured 0.5), and the mean absolute error was 0.18 eV (20% of the mean size) in rev-vdW-DF2, 0.33 (37%) in r²SCAN+rVV10, 0.18 (21%) in optB88-vdW and 0.27 (30%) in RPBE. These are too few for a pass.", "A lower arrangement may exist. A fragment that is no step's reactant has seldom had such a start.", "Of 161 random states and tops on covered faces, a search twice as long from another seed found one lower by over 0.1 eV for 29 (18%), by 1.12 eV at most, and only a higher one for 25. It found one for 1 of the 2 that had none.", "In 14 random cases with no spin in the narrower cells, VASP's r²SCAN+rVV10 gave the saddles' heights over their two ends within 0.008 eV of this program's on average (1.0% of their mean size), and 0.04 eV at worst."], "search": "The learned potential PET-MAD relaxed 56 starts, and then 32 changes to the lowest. The starts brought the free molecule down onto the layer or into a hole in it, or took its poses from the clean face, so a lower form may lie behind a barrier. Some were set aside, as it broke up (2 starts). Another learned potential relaxed the lowest again. DFT relaxed 6 of the proposed structures. The given state is from one that was taken from the path of a step.", "reaction": "RhCl(CO)2(g) → RhCl(CO)2*", "its_energy_eV": {"covered": {"rev-vdW-DF2": -3.33, "r²SCAN+rVV10": -3.73, "optB88-vdW": -3.34, "RPBE": -0.86, "range": "2.87 eV, 102% of their mean size (0.40 eV without RPBE)", "signs": "agree"}, "clean": {"rev-vdW-DF2": -3.52, "r²SCAN+rVV10": -3.83, "optB88-vdW": -3.46, "RPBE": -2.0}}, "rise_from_the_clean_face_eV": {"rev-vdW-DF2": 0.19, "r²SCAN+rVV10": 0.1, "optB88-vdW": 0.11, "RPBE": 1.14, "range": "1.04 eV, 270% of their mean size (0.09 eV without RPBE)", "signs": "agree"}, "entrance": "PET-MAD pressed the molecule through the layer onto the slab and lifted it off in several ways, and DFT relaxed only the highest point of the lowest one or two, with the height of its centre held and springs that keep its bonds from stretching far, which can raise it. A point whose layer then moved by over 0.8 Å is passed over, so the easiest way in may be lower. It lay 6.1 Å from the slab, and at -0.29 eV against the free molecule in rev-vdW-DF2. So no clear barrier over the gas was seen, but the potential may hide one further in. The layer moved by up to 0.7 Å in that relaxation, so a point further in may lie higher.", "in_rev-vdW-DF2": {"bonded": "Rh to 4 Rh and 2 Si; C to 1 Rh (×2); Cl to 1 Si", "bonded_on_the_clean_face": "Rh to 4 Rh and 2 Si; C to 1 Rh (×2); Cl to 1 Si", "bonds_to_the_slab_Å": {"Rh1–Si(s)": [2.34, 2.37], "Rh1–Rh(s)": [2.65, 2.75, 2.79, 2.87], "C2–Rh(s)": [2.11], "C4–Rh(s)": [2.04], "Cl6–Si(s)": [2.23]}, "own_bonds_Å": {"Rh1–C2": 1.99, "C2–O3": 1.18, "Rh1–C4": 2.0, "C4–O5": 1.19, "Rh1–Cl6": 2.67}, "bader_charge_e": -1.44, "bader_charges_e": {"Rh1": -0.12, "C2": 0.79, "O3": -1.13, "C4": 0.77, "O5": -1.11, "Cl6": -0.65}, "work_function_eV": {"the_layer_alone": 3.89, "with_it": 4.28}, "to_the_nearest_spectators_Å": ["O5–H(l) 2.36", "C4–H(l) 2.44", "Cl6–H(l) 2.72"], "structure_Å": "Rh1 0.00 0.00 0.62; C2 0.02 1.90 1.22; O3 0.26 2.60 2.14; C4 -1.63 -1.02 1.17; O5 -1.88 -1.60 2.17; Cl6 1.75 -1.19 2.24; Si(s) -0.16 -0.03 -1.74; Rh(s) -2.43 -0.40 -0.59; Rh(s) 1.98 1.09 -1.14; Rh(s) -0.77 2.16 -0.71; Rh(s) -0.40 -2.33 -0.86; Si(s) 1.85 -1.30 0.01; H(l) -3.47 -3.13 3.01; H(l) -2.57 0.66 2.66; H(l) 2.11 -3.82 2.84"}, "doubts": ["Some of these results are doubtful; see the notes after them."], "notes_on_the_results": {"doubts": ["On PET-MAD 30 of 112 starts of RhCl(CO)2* on the clean face broke up, so it may split as it lands. Its state is only the lowest that stayed whole."]}, "run_times": ["a search for a fragment's layers with the learned potential PET-MAD (186 atoms): 5,794 s on 16 vCPUs (AMD EPYC).", "anneals by molecular dynamics, and relaxations with a learned potential, and not DFT (150 atoms): 97 s on one shared H100.", "relaxations with a learned potential, and not DFT, 2 runs (150 to 156 atoms): 1 to 2 s each on one shared H100.", "rev-vdW-DF2 relaxation of a slab in our DFT code, 11 runs (150 to 156 atoms): 252 to 1,140 s each on 16 vCPUs (AMD EPYC, Intel Xeon).", "rev-vdW-DF2 single point on a slab in our DFT code, with a search for lower electronic states, 6 runs (150 to 156 atoms): 62 to 2,410 s each on 16 vCPUs (AMD EPYC, Intel Xeon).", "a search for a fragment's poses with the learned potential PET-MAD (102 atoms): 1,365 s on 16 vCPUs (AMD EPYC).", "a search for a fragment's poses among spectators with the learned potential PET-MAD (156 atoms): 2,166 s on 16 vCPUs (Intel Xeon).", "r²SCAN+rVV10 single point on a slab in our DFT code, with a search for lower electronic states, 4 runs (150 to 156 atoms): 163 to 353 s each on 16 vCPUs (AMD EPYC, Intel Xeon).", "optB88-vdW single point on a slab in our DFT code, with a search for lower electronic states, 4 runs (150 to 156 atoms): 40 to 193 s each on 16 vCPUs (AMD EPYC, Intel Xeon).", "RPBE single point on a slab in our DFT code, with a search for lower electronic states, 4 runs (150 to 156 atoms): 39 to 138 s each on 16 vCPUs (AMD EPYC, Intel Xeon).", "rev-vdW-DF2 force constants of an adsorbate by finite differences in our DFT code (156 atoms): 1,680 s on 16 vCPUs (Intel Xeon).", "rev-vdW-DF2 relaxation with a molecule's height held in our DFT code, with the learned potential PET-MAD choosing the steps, 2 runs (156 atoms): 346 to 823 s each on 16 vCPUs (AMD EPYC, Intel Xeon)."]}